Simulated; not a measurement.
{"film": "amorphous In–Ga oxide (In:Ga = 1:5)", "defect": "one added H", "method": "Plane-wave PAW DFT in VASP 6.6.1, with the potentials In_d, Ga_d_GW, Zn, O and H, at 450 eV, in a periodic amorphous cell of about 72 metal atoms, made self-consistent at the one k-point (¼, ¼, ¼). Each run begins with a rough one in PBEsol, which in a charged cell gives a BRMIX warning, as it starts from neutral atoms. Every run is a single point at a structure that r²SCAN relaxed in our DFT code, in a cell that a learned potential had quenched. A defect's structure is a minimum from a search about one site. It needn't be the lowest there, nor its charge the stable one. The cell has one defect for about 100 O, and a uniform background cancels any charge. Its O are matched to the perfect film's by the least movement, which also names any vacant site, and a distance from the defect is from the nearest of that site and its H. r²SCAN and LAK are meta-GGAs, and HSE06 is a screened hybrid. A hyperfine coupling, as ESR or ENDOR sees it, is between the cell's one unpaired electron and a nucleus, with the atoms at rest, scalar relativity and no spin–orbit coupling. It has an isotropic (Fermi contact) part and a dipolar one, and its principal values include both. The core's polarisation is included for O, and left out for the metals. The nuclear g-factors are 5.586 for ¹H, −0.758 for ¹⁷O, 1.231 for ¹¹⁵In, 1.344 for ⁶⁹Ga and 0.350 for ⁶⁷Zn, from PySCF's table. An atom's spin is that within its own sphere, so the atoms' spins add up to less than one, and H's small sphere holds only about 37% of a neutral H atom's. The spread is the share of the atoms over which the spin lies, by the participation ratio of their spins' sizes. The pattern's standard deviation is that in field of all the ESR lines together, resolved splittings included, from the couplings of all the cell's In, Ga and H, taken as those isotopes, over all directions, at a g of 2 and in a much greater field. It isn't one line's width, and where one nucleus gives most of it, ESR may see separate lines. In, Ga and Zn count as bonded to O within 2.65, 2.35 and 2.5 Å, and to H within 2.45, 2.2 and 2.25, and H to O within 1.3.", "film's_making": "The film is modelled by 8 cubic, periodic and stoichiometric cells of 180 atoms, with no surface and no hydrogen of their own. A learned potential cooled each from a melt, at 10 K/ps from 1,900 to 700 K, at no pressure. r²SCAN relaxed the cells to zero pressure, though a cube keeps a shear stress of about 1 GPa, and aged them: it put a vacancy (neutral, and +2) or a proton at each O, or a hydride beside each metal atom, relaxed, undid that and relaxed again, and kept any form that was over 0.04 eV lower with no O–O or metal–metal bond. A wider search can still find lower ones. A sputtered or ALD film isn't made so, and its structure may differ.", "known_errors": "Such a form is almost never the stable one, and many sites have none. Of about 2,100, 99% lay over the mean of the two neighbouring charges in HSE06, and a neutral H atom by 1.7 to 3.2 eV. In eight small radicals in r²SCAN, each element's largest principal values were on average within 3% of those of PySCF with all electrons. In another, whose spin lies in a p orbital of O, r²SCAN's isotropic part there was 50% too large, and HSE06's 4%. At a Zn with spin in its d shell, the core's term that is left out can exceed the isotropic coupling. In six defects' cells in r²SCAN, four k-points moved the largest isotropic coupling by at most 3%, though in three the gap closed, so a larger cell, which wasn't tried, might not hold the electron so. LAK's and HSE06's values are at r²SCAN's structure, and would differ at their own. No second code has repeated a film.", "lab_check": "Against the largest principal values at ten nuclei, of interstitial Zn in ZnSe, H in CaF₂, muonium in MgO and the radicals ZnH, GaO and InO, HSE06's median miss was 5%, with eight within 30%, which passes our bars of 15% and three quarters. r²SCAN's was 5%, and LAK's 6%. But the only Ga and In among them, in GaO and InO, were 46 and 68% too small in HSE06, 30 and 44% in r²SCAN, and 10 and 12% in LAK. We found no measured coupling of a vacancy, or in a film.", "series": "Hyperfine couplings: added H atoms in amorphous In–Ga oxide (In:Ga = 1:5)", "cell": {"name": "cell 8, site 111", "atoms_with_no_defect": "In12 Ga60 O108", "side_Å": 12.98, "film's_density_g/cm³": 5.5}, "charge": "0", "hydrogen_is": "H on metal", "atoms_within_4_Å_of_the_defect_or_described_below,_by_their_numbers_in_this_cell,_xyz_in_Å": "H 180: 0.00 0.00 0.00; Ga 45: 0.01 1.46 1.46; Ga 65: -1.61 0.05 -1.31; O 81: -0.42 -1.30 -1.76; O 111: -0.45 -0.27 2.20; O 120: 1.82 0.94 1.18; O 126: 1.52 0.59 -1.93; O 132: -2.47 -0.64 0.18; Ga 20: 2.56 0.36 -0.44; O 102: -1.02 1.82 -1.64; O 156: -1.80 1.89 0.99; Ga 13: 1.39 -1.37 -2.31; Ga 24: -2.22 -0.70 1.98; O 95: 2.63 -1.54 -0.88; O 174: 0.22 3.25 0.71; Ga 60: 0.64 2.24 -2.45; Ga 35: -1.42 3.22 -0.39; Ga 28: 0.52 -1.36 3.43; Ga 70: -0.96 -3.11 -1.94; O 171: -2.94 -0.76 -2.37; O 80: 2.35 -1.35 2.83; Ga 39: 2.60 0.57 2.89", "electrons": "one fewer than O²⁻, OH⁻, H⁻ and H₂ need, as with a neutral H atom or a hole on O", "energy_over_the_mean_of_the_two_neighbouring_charges'_forms_(at_−1,_the_one_that_was_searched_as_H⁻_on_metal)_in_HSE06_in_dft,_which_is_positive_if_this_form_is_never_the_stable_one_eV": 2.07, "spin's_spread": {"r²SCAN": 0.022, "LAK": 0.022, "HSE06": 0.02}, "atom_with_the_most_spin_in_its_sphere": {"r²SCAN": "H 180", "LAK": "H 180", "HSE06": "H 180"}, "nuclei,_which_are_any_H_and_the_atoms_with_the_most_spin_or_contact_density": [{"nucleus": "¹H of atom 180", "neighbours_(and_how_many_O_each_metal_has)": "Ga at 2.07 Å (5 O), Ga at 2.07 Å (4 O); nearest O at 2.23 and 2.26 Å", "spin_in_s,_p_and_d": {"r²SCAN": "0.312 0.002 0.000", "LAK": "0.315 0.002 0.000", "HSE06": "0.320 0.001 0.000"}, "isotropic_coupling_MHz": {"r²SCAN": 1201, "LAK": 1202, "HSE06": 1214}, "principal_values_MHz": {"r²SCAN": [1195, 1202, 1206], "LAK": [1196, 1204, 1207], "HSE06": [1208, 1215, 1220]}}, {"nucleus": "¹⁷O of atom 111", "neighbours_(and_how_many_O_each_metal_has)": "Ga at 1.83 Å (4 O), Ga at 1.90 Å (5 O), Ga at 1.94 Å (5 O); H at 2.26 Å", "from_the_defect_Å": 2.26, "in_the_perfect_film": "Ga at 1.82 Å (4 O), Ga at 1.90 Å (5 O), Ga at 1.92 Å (5 O)", "moved_from_there_Å": 0.05, "spin_in_s,_p_and_d": {"r²SCAN": "0.004 0.067 0.000", "LAK": "0.004 0.073 0.000", "HSE06": "0.004 0.061 0.000"}, "isotropic_coupling_MHz": {"r²SCAN": -28.2, "LAK": -33.2, "HSE06": -26.4}, "principal_values_MHz": {"r²SCAN": [-14.0, -14.6, -55.9], "LAK": [-18.8, -19.1, -61.8], "HSE06": [-13.2, -13.9, -52.1]}}, {"nucleus": "¹⁷O of atom 81", "neighbours_(and_how_many_O_each_metal_has)": "Ga at 1.86 Å (4 O), Ga at 1.89 Å (5 O), Ga at 1.89 Å (4 O); H at 2.23 Å", "from_the_defect_Å": 2.23, "in_the_perfect_film": "Ga at 1.84 Å (4 O), Ga at 1.88 Å (5 O), Ga at 1.89 Å (4 O)", "moved_from_there_Å": 0.07, "spin_in_s,_p_and_d": {"r²SCAN": "0.004 0.066 0.000", "LAK": "0.004 0.073 0.000", "HSE06": "0.004 0.061 0.000"}, "isotropic_coupling_MHz": {"r²SCAN": -32.6, "LAK": -37.1, "HSE06": -31.0}, "principal_values_MHz": {"r²SCAN": [-18.8, -19.2, -59.8], "LAK": [-23.0, -23.2, -65.2], "HSE06": [-18.0, -18.5, -56.5]}}, {"nucleus": "⁶⁹Ga of atom 45", "neighbours": "O at 1.90, 1.92, 1.94, 1.95 and 2.02 Å; H at 2.07 Å; nearest metal Ga at 2.90 Å", "from_the_defect_Å": 2.07, "in_the_perfect_film": "O at 1.88, 1.91, 1.92, 1.96 and 1.99 Å; nearest metal Ga at 2.88 Å", "moved_from_there_Å": 0.05, "spin_in_s,_p_and_d": {"r²SCAN": "-0.007 0.000 0.013", "LAK": "-0.007 -0.001 0.012", "HSE06": "-0.006 0.001 0.013"}, "isotropic_coupling_MHz": {"r²SCAN": -131, "LAK": -129, "HSE06": -121}, "principal_values_MHz": {"r²SCAN": [-116, -137, -140], "LAK": [-114, -136, -138], "HSE06": [-105, -128, -130]}}, {"nucleus": "⁶⁹Ga of atom 20", "neighbours": "O at 1.83, 1.84, 1.88 and 1.94 Å; nearest metal Ga at 2.80 Å", "from_the_defect_Å": 2.63, "in_the_perfect_film": "O at 1.82, 1.84, 1.87 and 1.94 Å; nearest metal Ga at 2.79 Å", "moved_from_there_Å": 0.01, "spin_in_s,_p_and_d": {"r²SCAN": "-0.002 -0.003 -0.001", "LAK": "-0.002 -0.003 -0.001", "HSE06": "-0.002 -0.003 0.000"}, "isotropic_coupling_MHz": {"r²SCAN": -27.6, "LAK": -28.2, "HSE06": -27.3}, "principal_values_MHz": {"r²SCAN": [-27.2, -27.4, -28.3], "LAK": [-27.5, -27.9, -29.1], "HSE06": [-26.9, -27.1, -27.9]}}, {"nucleus": "⁶⁹Ga of atom 24", "neighbours": "O at 1.82, 1.83, 1.84 and 1.88 Å; nearest metal Ga at 3.03 Å", "from_the_defect_Å": 3.05, "in_the_perfect_film": "O at 1.81, 1.82, 1.84 and 1.88 Å; nearest metal Ga at 3.03 Å", "moved_from_there_Å": 0.01, "spin_in_s,_p_and_d": {"r²SCAN": "-0.001 -0.001 0.001", "LAK": "-0.001 -0.002 0.001", "HSE06": "-0.001 -0.001 0.001"}, "isotropic_coupling_MHz": {"r²SCAN": -18.9, "LAK": -23.6, "HSE06": -15.7}, "principal_values_MHz": {"r²SCAN": [-17.6, -19.2, -19.9], "LAK": [-22.1, -24.1, -24.6], "HSE06": [-14.5, -16.1, -16.6]}}, {"nucleus": "⁶⁹Ga of atom 65", "neighbours": "O at 1.86, 1.86, 1.89 and 1.89 Å; H at 2.07 Å; nearest metal In at 2.98 Å", "from_the_defect_Å": 2.07, "in_the_perfect_film": "O at 1.84, 1.85, 1.88 and 1.88 Å; nearest metal In at 2.97 Å", "moved_from_there_Å": 0.02, "spin_in_s,_p_and_d": {"r²SCAN": "-0.007 -0.004 0.012", "LAK": "-0.007 -0.005 0.011", "HSE06": "-0.007 -0.003 0.012"}, "isotropic_coupling_MHz": {"r²SCAN": -138, "LAK": -134, "HSE06": -131}, "principal_values_MHz": {"r²SCAN": [-128, -142, -144], "LAK": [-124, -138, -141], "HSE06": [-120, -135, -138]}}], "ESR_pattern's_standard_deviation_mT": {"whole": {"r²SCAN": 22.8, "LAK": 22.8, "HSE06": 22.9}, "without_the_nucleus_that_adds_most": {"r²SCAN": 7.9, "LAK": 7.7, "HSE06": 7.3}}, "run_times": ["r²SCAN single point with spin, and hyperfine couplings, in VASP (181 atoms): 1,591 s on 16 vCPUs (Intel Xeon).", "LAK single point with spin, and hyperfine couplings, in VASP (181 atoms): 2,092 s on 16 vCPUs (Intel Xeon).", "HSE06 single point with spin, and hyperfine couplings, in VASP (181 atoms): 4,450 s on 32 vCPUs (AMD EPYC)."]}